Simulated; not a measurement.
{"property": "adsorption energy", "adsorbate": "H2O2", "adsorbate_name": "hydrogen peroxide", "adsorbate_formula": "H2O2", "surface": "bare monoclinic ZrO₂(-111)", "series": ["Adsorption of oxidants on bare monoclinic ZrO₂(-111), changing the oxidant", "Adsorption of H2O2 on bare oxides, changing the oxide", "Adsorption of H2O2 on monoclinic ZrO₂(-111), changing how the surface is ended"], "definition": "The energy of the slab with one adsorbate, less those of the relaxed clean slab and the free adsorbate, so that a negative one means binding. It has no zero-point, thermal or spin–orbit term.", "method": "Plane-wave PAW DFT, with a dipole correction and Gaussian smearing of 0.01 eV, extrapolated to none. r²SCAN+rVV10 relaxed the slabs at a cutoff of 570 eV with the Γ point. rev-vdW-DF2, RPBE-D3, HSE06-D3 and ωB97M-V are self-consistent single points on those structures, at 510 eV (570 for ωB97M-V). D3 is the dftd3 library's, with zero damping for RPBE and Becke–Johnson damping for HSE06. The free adsorbate is in a box, at Γ. The DFT code's cutoffs are the middle of a smooth edge, and its single points have its search for lower electronic states. The slab's runs have no spin, and that with the adsorbate was tested for a magnetic state.", "slab": "The slab was cut from the bulk crystal, with 3 trilayers, of which the lowest is held. Its back is bare and relaxed. Its cell has 72 O and 36 Zr, and one adsorbate on one side, which is 0.75 per nm².", "search": "The learned potential PET-MAD with D3 proposed poses from 80 starts and 48 further moves, and a second search proposed other sites for a product. DFT took a few steps in 12 trials, and went on to relax 5. The search was for the whole molecule, and didn't look for its reactions, whose products may lie much lower. Starts were put in contact, so a barrier may lie between the gas and a structure here.", "known_errors": "Against 25 measured energies of small molecules on bare MgO, TiO₂ and ZnO, r²SCAN+rVV10 passed our check. It missed them by 0.12 eV on average (20% of their mean), always binding too strongly, and changes between like cases by 0.08 eV (23%). The other methods' errors in the energies were 9% in rev-vdW-DF2, 17% in RPBE-D3, 24% in HSE06-D3 and 19% in ωB97M-V. In 76 adsorptions of molecules on silicon and, less often, its oxide and nitride, mostly weak ones, the mean differences from our values corrected to CCSD(T) were 8% (0.05 eV) for r²SCAN+rVV10, 10% for rev-vdW-DF2, 12% for ωB97M-V, 15% for RPBE-D3 and 17% for HSE06-D3. In 70 random cases, two searches that were at least as thorough as this one differed by over 0.05 eV in five (by up to 1.2 eV, or about 50%), and in a sixth only one of them found a minimum with the molecule whole. So a lower structure is missed in a few per cent or more. In 25 cases, 1.3 to 2 times the area moved the energy by 0.02 eV on average (1%), and 0.19 at most. In 27 cases on nine crystalline faces, a slab half as thick again moved it by 0.01 eV on average (1%) and 0.08 at most, but on rutile TiO₂(110) the thickness moved it by up to 0.3 eV (12%).", "adsorption_energy_eV": {"r²SCAN+rVV10": -1.5, "rev-vdW-DF2": -1.33, "RPBE-D3": -1.12, "HSE06-D3": -1.41, "ωB97M-V": -1.41}, "agreement": "The 5 functionals agree on the sign. They span 0.38 eV, or 25% of r²SCAN+rVV10's value.", "lower_product_from_another_start": {"about": "So in r²SCAN+rVV10 the whole adsorbate is at best metastable. The barrier to this wasn't calculated and may be high, and other products may lie lower.", "binding": "It is split into HO2 (bonded to the surface's Zr) and H (bonded to the surface's O). Within the adsorbate 1 O–H bond opened.", "energy_from_the_same_zero_eV": {"r²SCAN+rVV10": -2.2, "rev-vdW-DF2": -1.92, "RPBE-D3": -1.52, "HSE06-D3": -1.97, "ωB97M-V": -2.19}}, "log10_of_the_desorption_rate_per_s": {"about": "Only an estimate, which takes the binding energy for the barrier. Its prefactor of 1e15 per second is assumed, and could be off by two or three powers of ten. Each 0.1 eV of error in the energy is about another, and r²SCAN+rVV10 mostly binds too strongly, so the true rate is probably higher, and may lie outside the range. A reaction may come first.", "150 °C": {"r²SCAN+rVV10": -3, "range_over_the_functionals": [-3, 2]}, "300 °C": {"r²SCAN+rVV10": 2, "range_over_the_functionals": [2, 5]}}, "in_r²SCAN+rVV10": {"geometry": {"about": "A bond here is a distance within 0.4 Å of the sum of two covalent radii, or 0.3 Å with H.", "binding": "1 of its O is bonded to 1 Zr of the surface. It donates 2 hydrogen bonds.", "bonds_to_the_surface": {"adsorbate O (which had bonds to 1 H and 1 O) to surface Zr (which had bonds to 6 O)": {"ang": [2.28], "bond_index_ICOBI": [0.37]}}, "hydrogen_bonds_ang": [{"adsorbate O–H···O": 1.48}, {"adsorbate O–H···O": 1.73}], "height_of_its_lowest_O_over_the_outermost_O_ang": 0.72, "its_most_changed_bonds_free_and_adsorbed_ang": {"O–H": [[0.965, 1.051], [0.966, 0.99]], "O–O": [[1.451, 1.452]]}, "angles_free_and_adsorbed_deg": {"at its bonded O": [[100.2], [103.9]]}, "largest_move_in_the_slab_but_for_H_ang": {"O": 0.3}, "shortest_distance_to_its_periodic_images_ang": 9.7}, "parts_of_the_energy_eV": {"straining_the_slab": 0.29, "straining_the_adsorbate": 0.19, "joining_the_two_in_those_shapes": -1.98}, "rVV10's_term_within_the_whole_eV": -0.2, "bader_charges_e": {"net_on_the_adsorbate's_atoms": -0.06, "at_its_closest_bonds_before_and_after": {"adsorbate O (which had bonds to 1 H and 1 O)": [-0.57, -0.71], "surface Zr (which had bonds to 6 O)": [2.65, 2.67]}}, "dipole_of_the_free_adsorbate_debye": 1.75, "shift_of_the_vacuum_level_on_adsorption_eV": 0.27, "vibrations": {"about": "Harmonic and unscaled. The slab is fixed but for atoms bonded to the adsorbate (unless 6.5 or more times as heavy as their partner), so some modes are partly the slab's. The zero-point change is with all of it fixed. The adsorbed list has only modes with over 12% of their kinetic energy on the adsorbate. Modes against the surface are rough, and those under 100 cm⁻¹ aren't listed.", "free_per_cm": [3758, 3757, 1439, 1333, 942, 377], "adsorbed_per_cm": [3275, 2232, 1533, 1455, 1079, 930, 733, 417, 292, 251, 247, 196, 165], "change_of_zero_point_energy_on_adsorption_eV": 0.05}, "other_relaxed_structures": [{"binding": "1 of its O is bonded to 1 Zr of the surface.", "closest_bonds": ["adsorbate O (which had bonds to 1 H and 1 O) to surface Zr (which had bonds to 6 O), 2.44 Å"], "energy_from_the_same_zero_eV": -1.1}], "structure": {"about": "In Å, from the slab's nearest atom, with z along the outward normal.", "cell_ang": [[11.97, 0.0, 0.0], [-4.981, 11.115, 0.0], [0.0, 0.0, 26.0]], "adsorbate": ["O 1.23 2.08 0.71", "O 2.34 1.73 1.57", "H 0.74 1.17 0.53", "H 3.07 2.11 1.02"], "nearest_atoms_of_the_slab": ["O 0.00 0.00 0.00", "O 3.61 2.56 -0.56", "Zr 1.61 2.96 -1.36", "O -0.39 2.39 -1.23", "O 2.07 0.96 -1.95", "Zr -1.63 0.75 -0.95", "Zr 4.12 0.48 -1.18", "Zr 1.05 -0.98 -1.47", "O 2.91 -1.07 -0.48", "O 0.48 4.74 -1.07", "Zr 4.74 4.46 -0.93", "O -0.71 -0.15 -2.49", "O 6.27 3.60 -0.02"]}}, "orbital_levels_from_the_vacuum_eV": {"about": "A thin slab's edges differ from a thick crystal's, and may be those of either face. An empty level within 1.2 eV of the vacuum is left out.", "r²SCAN+rVV10": {"clean_slab_over_the_whole_zone": {"highest_filled": -6.85, "lowest_empty": -2.74}, "free_adsorbate": {"highest_filled": -6.84}, "with_the_adsorbate_on_the_mesh": {"highest_filled": -6.92, "lowest_empty": -2.97, "shares_of_those_on_the_adsorbate": [0.75, 0.0]}}, "HSE06": {"clean_slab_over_the_whole_zone": {"highest_filled": -7.54, "lowest_empty": -2.34}, "free_adsorbate": {"highest_filled": -7.98}, "with_the_adsorbate_on_the_mesh": {"highest_filled": -7.81, "lowest_empty": -2.58, "shares_of_those_on_the_adsorbate": [0.49, 0.0]}}}, "runs_below": "They are those on the slab with its adsorbate, and any that ran out of memory. The references' had like inputs, and are left out with their warnings. The first steps were stopped after six on purpose, which the DFT code can call a failure.", "run_times": ["search for poses with the learned potential PET-MAD-S 1.6.0 and D3 (112 atoms): 1,694 s on 16 vCPUs (AMD EPYC).", "r²SCAN+rVV10 first steps from several poses in the DFT code, 4 runs (112 atoms): 180 to 406 s each on 8 vCPUs (AMD EPYC).", "r²SCAN+rVV10 relaxation, 4 runs (112 atoms): 132 to 248 s each on 8 vCPUs (AMD EPYC).", "relaxations with a learned potential, and not DFT (112 atoms): 28 s on one shared H100.", "r²SCAN+rVV10 forces at displaced structures, for vibrations, in the DFT code (112 atoms): 991 s on 8 vCPUs (AMD EPYC).", "r²SCAN+rVV10 single point, 3 runs (112 atoms): 223 to 341 s each on 8 vCPUs (AMD EPYC).", "rev-vdW-DF2 and RPBE single points, 2 runs (112 atoms): 61 to 63 s each on 8 vCPUs (AMD EPYC).", "HSE06 single point, 2 runs (112 atoms): 13 to 16 s each on one H200.", "ωB97M-V single point, 2 runs (112 atoms): 26 to 27 s each on one H200."]}